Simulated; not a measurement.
{"fragment": "BH2OH", "formula": "BH3O", "face": "W(110)", "about": "Part of a network of reactions for the thermal atomic layer deposition of W on itself. The slab was cut from the crystal at rev-vdW-DF2's lattice (a = 3.172 Å), and is 6.7 Å thick, with its lowest 50% of atoms held. In rev-vdW-DF2's tests of this slab with Cl, CO and an adatom, a finer k-mesh than the energies' moved an energy of adsorption by up to 0.04 eV (2.1%), a wider cell (where the site was the same) by 0.010 eV (0.5%), and more held layers by 0.02 eV (0.8%), where the percentages are of those energies' mean size.", "method": "Plane-wave PAW DFT. rev-vdW-DF2 made the structures and vibrations, from starts that learned potentials proposed, and r²SCAN+rVV10, optB88-vdW and RPBE are single points on those structures. optB88-vdW is close kin to rev-vdW-DF2, so their agreement shows little, and RPBE has no dispersion, so it binds large fragments too weakly. A star marks what is adsorbed. Each fragment is alone in its cell on a clean face, where a film that grows is crowded and rough. Energies are electronic, with no zero-point energy unless they say so. The slab is W64, with its lowest 32 atoms held, in a cell of 1.14 nm² by 22.5 Å, with a dipole correction. Its k-mesh is 3×3 for structures and 3×3 for energies, which are extrapolated from a Gaussian smearing of 0.2 eV. Each energy had a search for lower electronic states. rev-vdW-DF2's also tested for a magnet, and the other methods have spin only where it found one. Free molecules and solids were relaxed in rev-vdW-DF2 too, in cells and meshes of their own, and each method has one cutoff for them and the slab. Atoms count as bonded within 1.22 times the sum of their covalent radii plus 0.1 Å, and hollows of different stacking aren't told apart. Wavenumbers are with the slab held still, so by the reduced mass the stretch of a bond to one of its atoms is too low, by up to about half where that atom is much the lighter.", "search": "The learned potential PET-MAD relaxed 40 starts, which were made by docking it at random sites. It then tried 16 changes to the lowest. Another learned potential relaxed 96 more starts. DFT relaxed 2 of the proposed structures.", "known_errors": ["Against 9 binding energies of H, O and small molecules on Ru, Rh and Ir, derived from measurements, the mean absolute error was 0.33 eV (29% of the mean size) in rev-vdW-DF2, 0.49 (43%) in r²SCAN+rVV10, 0.33 (29%) in optB88-vdW and 0.29 (25%) in RPBE. In rev-vdW-DF2, all of them were too strong. RPBE's error is mostly that of NH₃ and two alkanes, which it binds too weakly or not at all. In rev-vdW-DF2, 7 differences between them of over 0.2 eV (0.61 on average) were 25% off, and 100% had the right sign. So rev-vdW-DF2 missed our pass mark (0.2 eV and 25%, with differences under 50% off and 85% right in sign). Trends between faces are barely tested. No measured case had a halogen, a precursor or a large ligand, or was on Mo or a compound.", "A random 75 early fragments were searched again, about three times as hard and from another seed. In rev-vdW-DF2 that found a state over 0.1 eV lower (3% of a mean formation energy) in 6 of them, by at most 0.8 eV. The larger ones among them had had about 50 to 65 starts on PET-MAD, where later ones have 112."], "first_starts_that_became_something_else_on_PET-MAD": {"BOH* + 2 H*": 5}, "adsorption_energy_eV": {"reaction": "BH2OH(g) → BH2OH*", "rev-vdW-DF2": -2.35, "r²SCAN+rVV10": -2.71, "optB88-vdW": -2.18, "RPBE": -1.66, "range": "1.05 eV, 47% of their mean size (0.53 eV without RPBE)", "signs": "agree"}, "formation_energy_eV": {"reaction": "BH3(g) + H2O(g) → BH2OH* + H2(g)", "rev-vdW-DF2": -3.78, "r²SCAN+rVV10": -4.12, "optB88-vdW": -3.63, "RPBE": -2.97, "range": "1.15 eV, 32% of their mean size (0.49 eV without RPBE)", "signs": "agree"}, "desorption": {"about": "Whole, by detailed balance with an ideal gas, assuming that every collision sticks with no barrier, on 15 sites a nm². It may react sooner. The adsorbate's atoms vibrate harmonically on a rigid slab, with imaginary modes and those under 50 cm⁻¹ raised to that, which understates the entropy of what is loosely bound.", "°C": [200, 300, 400], "rev-vdW-DF2_zero_point_change_on_adsorbing_eV": 0.02, "free_energy_of_adsorption_at_10_Pa_eV": {"rev-vdW-DF2": [-1.05, -0.77, -0.5], "r²SCAN+rVV10": [-1.41, -1.13, -0.86], "optB88-vdW": [-0.88, -0.61, -0.34], "RPBE": [-0.36, -0.09, 0.18]}, "log10_rate_constant_per_s": {"rev-vdW-DF2": [-7.0, -2.7, 0.3], "r²SCAN+rVV10": [-10.8, -5.8, -2.4], "optB88-vdW": [-5.2, -1.2, 1.6], "RPBE": [0.3, 3.4, 5.5], "range": [11.1, 9.2, 7.9], "range_without_RPBE": [5.6, 4.6, 4.0]}}, "in_rev-vdW-DF2": {"bonded": "B to 3 W; H to 1 W (×2); O to 1 W", "bonds_to_the_slab_Å": {"B1–W(s)": [2.3, 2.31, 2.42], "H2–W(s)": [1.96], "H3–W(s)": [1.95], "O4–W(s)": [2.26]}, "own_bonds_Å": {"B1–H2": 1.3, "B1–H3": 1.3, "B1–O4": 1.47, "O4–H5": 0.98}, "bader_charge_e": -0.7, "bader_charges_e": {"B1": 1.08, "H2": -0.52, "H3": -0.52, "O4": -1.31, "H5": 0.57}, "work_function_eV": {"clean": 5.02, "with_it": 4.64}, "d_band_centre_of_the_bonded_atoms_when_clean_eV": 0.0, "largest_move_of_a_slab_atom_Å": 0.09, "wavenumbers_cm-1": "168 217 310 389 469 594 662 856 926 988 1189 1327 1813 1879 3586", "poses_and_their_eV_above_it_on_the_structures_mesh": [["B to 3 W; H to 1 W (×2); O to 1 W", 0.0], ["B to 3 W; H to 1 W (×2); O to 1 W", 0.12]], "structure_Å": "B1 0.00 0.00 1.66; H2 0.19 1.25 1.97; H3 1.04 -0.72 1.95; O4 -1.21 -0.57 2.27; H5 -1.05 -1.41 2.74; W(s) -1.55 -0.94 0.07; W(s) 1.28 -1.00 0.03; W(s) 0.27 1.64 0.05"}, "run_times": ["a search for a fragment's poses with the learned potential PET-MAD (69 atoms): 110 s on 16 vCPUs (AMD EPYC).", "relaxations with a learned potential, and not DFT (69 atoms): 11 s on one shared H100.", "rev-vdW-DF2 relaxation of a slab, 3 runs (64 to 69 atoms): 78 to 334 s each on 16 vCPUs (Intel Xeon).", "rev-vdW-DF2 single point on a slab, with a search for lower electronic states, 3 runs (64 to 69 atoms): 35 to 337 s each on 16 vCPUs (AMD EPYC).", "r²SCAN+rVV10 single point on a slab, with a search for lower electronic states, 2 runs (64 to 69 atoms): 196 to 205 s each on 16 vCPUs (AMD EPYC, Intel Xeon).", "optB88-vdW single point on a slab, with a search for lower electronic states, 2 runs (64 to 69 atoms): 46 to 75 s each on 16 vCPUs (AMD EPYC).", "RPBE single point on a slab, with a search for lower electronic states, 2 runs (64 to 69 atoms): 36 to 45 s each on 16 vCPUs (AMD EPYC).", "rev-vdW-DF2 force constants of an adsorbate by finite differences in the DFT code (69 atoms): 1,203 s on 16 vCPUs (AMD EPYC)."]}